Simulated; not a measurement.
{"formula": "Al2(PO4)(OH)3", "space_group": "C2/m", "property": "Seebeck coefficient against doping and temperature", "of": {"carriers": "electrons"}, "method": {"name": "Boltzmann equation at a constant relaxation time, on r²SCAN's bands with spin–orbit coupling", "program": "The DFT code and BoltzTraP2 26.3.1", "known_error": "In our only tests with gaps over 1 eV in r²SCAN, on three oxides and TiCoSb, whose gaps reach 2.2 eV, it fell short of all 14 measured coefficients, typically by a third."}, "notes": ["BoltzTraP2 interpolated the bands from 148 k-points that symmetry leaves distinct, and misses further points near the edges by about 1 meV.", "Each mass is that of one parabolic band with as many electrons and the same conductivity or Seebeck coefficient.", "The values without an axis are for grains of all orientations side by side. In so low a symmetry the axes are the conductivity's principal ones, which are found anew at each doping and temperature.", "While one sign of carrier conducts, the coefficient depends on how the relaxation time changes with energy, and not on its length. The second set of values has scattering in proportion to the density of states, which in doped crystals missed measurements by more, nearly always falling short, and sometimes had the wrong sign.", "The highest power factor is sought among the dopings of 10¹⁷ to 10²¹ per cm³ that give the coefficient the carriers' own sign, and leave the Fermi level within 0.5 eV of the gap.", "Doping only moves the Fermi level in the static crystal's bands, which is crude at 10²¹ per cm³. Phonon drag and polarons are left out, and whether the crystal can be so doped or so heated isn't calculated.", "The remaining notes are on the crystal's structure and ground state.", "The gap in r²SCAN is typically 20 to 30% too narrow, by our tests."], "caution": "Some of these results are doubtful; see the notes after them.", "structure": {"cell": {"a": 13.173, "b": 8.016, "c": 5.071, "beta": 112.35}, "sites": [["Al", "4g", 0, 0.1989, 0], ["Al", "4i", 0.1868, 0, 0.9735], ["H", "4i", 0.1309, 0, 0.3977], ["H", "8j", 0.1037, 0.2497, 0.6786], ["P", "4i", 0.3508, 0, 0.6226], ["O", "4i", 0.0864, 0, 0.1949], ["O", "4i", 0.2549, 0, 0.7244], ["O", "4i", 0.3028, 0, 0.2943], ["O", "8j", 0.0801, 0.3423, 0.2855], ["O", "8j", 0.105, 0.1813, 0.8367]], "relaxed_in": "r²SCAN", "starting_structure": "a calculated one from the Materials Project"}, "values": {"net_doping_per_cm3": [1e+18, 1e+19, 1e+20, 1e+21], "seebeck_coefficient_microvolt_per_K": {"300 K": [-401, -211, -67, null], "600 K": [-492, -296, -122, null], "900 K": [-545, -348, -164, null]}, "seebeck_coefficient_with_scattering_by_density_of_states_microvolt_per_K": {"300 K": [-352, -168, -45, null], "600 K": [-444, -250, -88, null], "900 K": [-496, -300, -123, null]}, "seebeck_coefficient_by_axis_microvolt_per_K": {"best conducting": {"300 K": [-401, -211, -67, null], "600 K": [-492, -296, -122, null], "900 K": [-545, -348, -164, null]}, "second": {"300 K": [-401, -211, -67, null], "600 K": [-492, -296, -122, null], "900 K": [-545, -348, -164, null]}, "third": {"300 K": [-401, -211, -67, null], "600 K": [-491, -296, -122, null], "900 K": [-544, -348, -164, null]}}, "conductivity_over_relaxation_time_1e18_per_ohm_m_s": {"300 K": [0.057, 0.57, 5.5, null], "600 K": [0.056, 0.56, 5.4, null], "900 K": [0.055, 0.55, 5.3, null]}, "conductivity_over_relaxation_time_by_axis_1e18_per_ohm_m_s": {"best conducting": {"300 K": [0.058, 0.57, 5.6, null], "600 K": [0.056, 0.56, 5.5, null], "900 K": [0.055, 0.55, 5.4, null]}, "second": {"300 K": [0.057, 0.57, 5.6, null], "600 K": [0.056, 0.56, 5.5, null], "900 K": [0.055, 0.55, 5.4, null]}, "third": {"300 K": [0.056, 0.55, 5.4, null], "600 K": [0.054, 0.54, 5.3, null], "900 K": [0.053, 0.53, 5.2, null]}}, "fermi_level_above_the_conduction_band_bottom_eV": {"300 K": [-0.06, 0.01, 0.15, null], "600 K": [-0.17, -0.04, 0.14, null], "900 K": [-0.3, -0.11, 0.12, null]}, "conductivity_mass_in_electron_masses": {"300 K": [0.5, 0.5, 0.51, null], "600 K": [0.51, 0.51, 0.52, null], "900 K": [0.52, 0.52, 0.53, null]}, "seebeck_mass_in_electron_masses": {"300 K": [0.49, 0.49, 0.5, null], "600 K": [0.49, 0.49, 0.5, null], "900 K": [0.5, 0.5, 0.5, null]}, "highest_power_factor_over_relaxation_time_1e10_W_per_m_K2_s": {"300 K": 2.9, "600 K": 8.2, "900 K": 15}, "doping_at_that_power_factor_per_cm3": {"300 K": 3e+19, "600 K": 9e+19, "900 K": 2e+20}, "seebeck_coefficient_at_that_power_factor_microvolt_per_K": {"300 K": -128, "600 K": -132, "900 K": -135}, "gap_of_these_bands_eV": 6.19}, "ground_state": {"method": "r²SCAN", "program": "dft", "energy_above_hull_meV_per_atom": 0, "magnetic_order": "none"}, "notes_on_the_results": {"notes": ["The bands have a gap of 6.19 eV, against a gap of 6.19 eV without spin–orbit coupling.", "Within 0.3 eV of their bottom, the conduction bands have minima at Γ (one valley).", "A null Seebeck coefficient at one doping is where the Fermi level would lie over 0.5 eV beyond the gap, which wasn't calculated."]}, "run_times": {"this_property": ["r²SCAN+SOC single point with band energies, 3 runs (26 atoms, 36 k-points): from 16 s (bands at 18 k-points) to 23 s (bands at 106 k-points) on 16 vCPUs (AMD EPYC), summing to 58 s.", "BoltzTraP2, band interpolation and Boltzmann transport (26 atoms, 10 bands, 148 irreducible k-points): 6 s on 4 vCPUs (AMD EPYC).", "BoltzTraP2, band interpolation and search for valleys (26 atoms, 10 bands, 148 irreducible k-points): 3 s on 4 vCPUs (AMD EPYC).", "Together these used 16 vCPU-minutes."]}}